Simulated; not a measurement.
{"formula": "UO(AsO4)", "space_group": "C2/c", "property": "band gap", "method": {"name": "HSE06, without phonons or spin–orbit coupling", "program": "dft", "known_error": "We have no test on such magnets, and in our tests on four magnetic dioxides of actinides HSE06 missed the measured gap by 0.3 eV on average."}, "notes": ["Spin–orbit coupling, which is left out, splits a partly filled f shell, and may change this gap markedly.", "Coordinates of k are in the reciprocal axes of the conventional cell.", "The remaining notes are on the crystal's structure and ground state.", "The ground state's moments on uranium are the spins alone, without the orbital moments that spin–orbit coupling brings. The real moments on uranium, and their order, may be quite different, or they may vanish.", "r²SCAN+U can choose the wrong magnetic order, or give one to a crystal that really has none."], "caution": "The crystal's structure or ground state is in some doubt; see the notes after the results.", "structure": {"cell": {"a": 8.245, "b": 7.918, "c": 8.05, "beta": 120.02}, "sites": [["U", "4a", 0, 0, 0], ["As", "4e", 0, 0.3873, 0.25], ["O", "4e", 0, 0.9402, 0.25], ["O", "8f", -0.0119, 0.2644, 0.0724], ["O", "8f", 0.1923, 0.5082, 0.3393]], "relaxed_in": "r²SCAN+U (U = 1 eV on uranium)", "starting_structure": "a calculated one from the Alexandria database"}, "values": {"band_gap_eV": 3.75, "gap_type": "direct", "valence_top_at": "zone-boundary point k = (0, 1, 0)", "conduction_bottom_at": "zone-boundary point k = (0, 1, 0)", "least_direct_gap_eV": 3.75, "band_gap_with_spin_orbit_eV": null, "sizes_of_the_largest_moments_within_atomic_spheres_μB": {"U": 0.87}}, "ground_state": {"method": "r²SCAN+U", "program": "dft", "energy_above_hull_meV_per_atom": 0, "band_gap_eV": 2.34, "band_gap_with_spin_orbit_eV": 2.09, "magnetic_order": "antiferromagnetic"}, "notes_on_the_results": {"notes": ["The valence bands are as high at the zone-boundary point k = (0.5, 0.5, 0), to within 0.01 eV.", "HSE06 with spin–orbit coupling isn't set up here for magnets. The change that the coupling makes in r²SCAN+U would leave a gap of 3.50 eV, but what it does to this partly filled shell there needn't hold in HSE06.", "The remaining notes are on the crystal's structure and ground state.", "Learned potentials relaxed some other structures of this formula and put them higher, and DFT didn't calculate them, so one may still be lower."]}, "run_times": {"this_property": ["HSE06 single point with band energies, 2 runs (14 atoms, 32 k-points, spin-polarised): 4.2 min (bands at 4 k-points) and 12 min (bands at 6 k-points) on 16 vCPUs (Intel Xeon).", "PBEsol+U single point, 2 runs (14 atoms, 12 k-points, spin-polarised): 21 to 24 s each on 4 vCPUs (Intel Xeon).", "PBEsol+U search for the lowest filling of the orbitals (14 atoms, 12 k-points, spin-polarised, light settings): 56 s on 4 vCPUs (Intel Xeon).", "Together these used 4.5 vCPU-hours."]}}